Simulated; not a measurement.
{"formula": "BiCu3S3", "space_group": "P2_12_12_1", "property": "the optical frequencies, with the atoms that move in each", "method": {"name": "lattice dynamics at Γ, starting from the crystal as relaxed in optB86b-vdW", "program": "VASP 6.6.1", "run_in": "optB86b-vdW", "as_run": ["VASP calculated the vibrations at Γ from displacements in optB86b-vdW, for the relaxed crystal."], "in_general": "The harmonic frequencies at the zone centre of the primitive cell are calculated in the ground state's own method and magnetic order, for a metal or an insulator. They leave out the longitudinal shift, anharmonicity and the rest of the zone, so they can't show that a crystal is stable. Against 15 or more crystals' measurements, r²SCAN's and HSE06's highest frequency was typically 2 or 3% off, more if soft. Our DFT code gives the force constants, or VASP the forces on displaced atoms, from which our own scripts take them. The scripts impose the crystal's symmetry and the acoustic sum rule, and find the modes."}, "notes": ["VASP calculated the vibrations at Γ from displacements in optB86b-vdW, for the relaxed crystal."], "structure": {"cell": {"a": 6.533, "b": 7.491, "c": 10.611}, "sites": [["Bi", "4a", 0.1197, 0.1687, 0.2604], ["Cu", "4a", 0.0163, 0.5511, 0.5449], ["Cu", "4a", 0.034, 0.1993, 0.6015], ["Cu", "4a", 0.1155, 0.3748, 0.9199], ["S", "4a", 0.104, 0.809, 0.4247], ["S", "4a", 0.1181, 0.8247, 0.0705], ["S", "4a", 0.1339, 0.5486, 0.7451]], "relaxed_in": "optB86b-vdW", "starting_structure": "a measured one from the Crystallography Open Database"}, "values": {"lowest_optical_vibration_at_Γ_in_cm⁻¹": 23, "highest_vibration_at_Γ_without_the_longitudinal_shift_in_cm⁻¹": 345}, "notes_on_the_results": {"notes": ["Optical vibrations at Γ in cm⁻¹, each with the element that has the largest share of its kinetic energy: 23 (49% Bi), 36 (78% Bi), 40 (64% Cu), 41 (60% Bi), 42 (89% Cu), 42 (79% Bi), 45 (70% Bi), 46 (51% Cu), 47 (55% Cu), 47 (52% Bi), 53 (52% Cu), 54 (60% Cu), 57 (48% Cu), 58 (78% Cu), 61 (61% Cu), 62 (76% Cu), 62 (81% Cu), 62 (87% Cu), 63 (70% Cu), 71 (69% Cu), 71 (71% Bi), 72 (73% Cu), 74 (64% Cu), 76 (49% Bi), 76 (77% Cu), 79 (71% Cu), 82 (61% Cu), 86 (89% Cu), 87 (87% Cu), 88 (87% Cu), 88 (81% Cu), 100 (78% Cu), 101 (80% Cu), 102 (86% Cu), 106 (75% Cu), 120 (72% Cu), 122 (60% Cu), 126 (80% Cu), 128 (75% Cu), 135 (83% Cu), 140 (83% Cu), 142 (80% Cu), 146 (71% Cu), 151 (67% Cu), 151 (77% Cu), 198 (82% S), 199 (67% S), 199 (70% S), 204 (81% S), 214 (77% S), 216 (64% S), 220 (65% S), 221 (71% S), 227 (79% S), 230 (71% S), 236 (80% S), 240 (68% S), 246 (82% S), 246 (87% S), 253 (83% S), 254 (74% S), 256 (90% S), 259 (86% S), 263 (92% S), 272 (85% S), 278 (92% S), 279 (88% S), 292 (92% S), 301 (91% S), 302 (81% S), 306 (84% S), 314 (85% S), 314 (80% S), 315 (89% S), 318 (89% S), 321 (86% S), 323 (89% S), 337 (86% S), 338 (83% S), 339 (84% S), 345 (81% S). In a polar crystal these are the transverse frequencies.", "Each element's frequency in cm⁻¹, if one of its atoms moved in every primitive cell, all in step, with the other atoms held, as a root mean square over sites and directions: Bi 87, Cu 136 and S 251. The root mean square of all the frequencies at Γ, with the three acoustic ones as zero, is 190 cm⁻¹."]}, "run_times": {"this_calculation": ["VASP, optB86b-vdW forces in one displaced cell for Γ phonons, 42 runs (28 atoms, 48 k-points): 7.7 to 15 min each on 16 vCPUs, summing to 7.7 h."]}}